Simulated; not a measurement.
{"formula": "NiCo2O6", "space_group": "C2/m", "property": "orbital make-up of the electronic states", "method": {"name": "r²SCAN+U+rVV10 (U = 2.4 eV on Ni and 2.3 eV on Co), with Löwdin's projections of the states", "program": "our DFT code", "known_error": "In our tests on eleven compounds of Cr to Ni, VASP's U, which acts on other orbitals than our DFT code's, gave the d states 1 to 9 points more of the valence edge, in one made the lowest empty state another band's, and moved the d states' centre up by up to 0.4 eV and the anion's p down by up to 0.6 in the five where those were compared, while another choice of orbitals often changes a share by 10 to 60% of itself."}, "notes": ["Our DFT code projects the states on free atoms' orbitals, made orthogonal by Löwdin's method, and our own script averages over energy, so counts and shares are approximate.", "A shell's centre is the mean energy of the middle 80% of its filled states, over all its element's atoms, and its marks are the means around their 10% and 90% points. Its count includes its share of the bonds, so a formally empty shell has one too.", "What a shell has below the lowest energy that is counted, as in the 2s bands of N, O and F, is left out, so its count can be short.", "Energies are from the valence-band top, and states are counted down to −12 eV. A shell may have gaps between its marks, so its centre is a mean and needn't be a level. Weight in a distant band can pull a mark far out, and the centre too.", "The U lowers the filled states of the shell that it acts on and raises the empty ones, so these figures depend on its size.", "The shares of the highest filled and the lowest empty state are means over any states that are degenerate with them. Those within 0.3 eV can differ, since a flatter band nearby can outweigh that state.", "The rest of the states lies in shells that aren't named, such as most elements' outer s, or in no orbital, as between the atoms. Most metals' empty p shells aren't projected on, so their neighbours' counts and shares take in part of that weight.", "The remaining notes are on the crystal's structure and ground state.", "In our tests on oxides, the gap in r²SCAN with a U missed measured ones by 0.5 eV on average, and was about as often too wide as too narrow.", "r²SCAN+U+rVV10 can choose the wrong magnetic order, or give one to a crystal that really has none."], "caution": "The crystal's structure or ground state is in some doubt; see the notes after the results.", "structure": {"cell": {"a": 11.899, "b": 2.794, "c": 5.43, "beta": 100.81}, "sites": [["Ni", "2a", 0, 0, 0], ["Co", "4i", 0.3338, 0, 0.6668], ["O", "4i", 0.1575, 0, 0.1032], ["O", "4i", 0.1748, 0, 0.5633], ["O", "4i", 0.4928, 0, 0.7712]], "relaxed_in": "r²SCAN+U+rVV10 (U = 2.4 eV on Ni and 2.3 eV on Co)", "starting_structure": "a calculated one from the Materials Project"}, "values": {"filled_shells": {"Ni 3d": {"electrons_per_atom": 7.9, "centre_eV": -3.6, "lower_mark_eV": -5.9, "upper_mark_eV": -1.3}, "Co 3d": {"electrons_per_atom": 6.9, "centre_eV": -3.49, "lower_mark_eV": -6.0, "upper_mark_eV": -0.9}, "O 2p": {"electrons_per_atom": 4.8, "centre_eV": -3.0, "lower_mark_eV": -5.9, "upper_mark_eV": -0.6}}, "shares_within_0.3_eV_of_the_valence_band_top_percent": {"O 2p": 84, "Co 3d": 13, "Ni 3d": 2, "the rest": 1}, "shares_within_0.3_eV_of_the_conduction_band_bottom_percent": {"Co 3d": 62, "O 2p": 22, "Ni 3d": 14, "the rest": 3}, "shares_of_the_highest_filled_state_percent": {"O 2p": 95, "Co 3d": 4, "Ni 3d": 1, "the rest": 1}, "shares_of_the_lowest_empty_state_percent": {"Co 3d": 68, "O 2p": 18, "Ni 3d": 11, "the rest": 3}}, "ground_state": {"method": "r²SCAN+U+rVV10", "program": "our DFT code", "energy_above_hull_meV_per_atom": 185, "magnetic_order": "antiferromagnetic"}, "notes_on_the_results": {"notes": ["The remaining notes are on the crystal's structure and ground state.", "The electrons with a U may settle in several states, and this is the lowest that a search found in this cell."]}, "run_times": {"this_property": ["Our DFT code, r²SCAN+U+rVV10 single point with density of states (18 atoms, 150 k-points, 1,320-point k-mesh for the density of states, spin-polarised): 2.0 min on 16 vCPUs (AMD EPYC)."]}}